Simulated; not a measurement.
{"formula": "NbFeGe", "space_group": "P-62m", "property": "relaxed structure and formation energy", "method": {"name": "r²SCAN", "program": "dft", "known_error": "On magnetic metals in our tests, it missed measured formation enthalpies by 0.08 eV per atom and volumes by 2% on average. Its competing phases and elements may have used any of our builds. Put on one zero, their energies agreed within 0.13 meV per atom in nine of ten, but about one magnetic run in fifty ended in another state."}, "notes": ["A learned potential took the relaxation's first steps, and DFT finished it. No distortion of lower symmetry was looked for, except any that an order of spins or orbitals brings, so the crystal may be unstable against one.", "The hull is built from a list of measured and predicted phases of these elements, in the same method. Most of those were relaxed by a learned potential and then loosely by DFT, which in a few left the potential's cell as it was.", "In our tests the cohesive energies of 22 transition metals missed by 0.4 eV per atom on average, and a compound carries its elements' errors in proportion.", "The states at the Fermi level are averaged over about 0.1 eV.", "A label such as Ge1 counts that element's sites, in the structure's order.", "The formation energy is relative to bcc Nb, ferromagnetic bcc Fe and diamond Ge.", "r²SCAN puts the magnetic metals Cr, Fe and Co too low in energy beside many of their compounds, so one that has been made can seem unstable, most of all where that element is among its competing phases. In our tests, the formation energies of CoSb, Co₂P, Zr₂Co, HfCo₂, FeGe, FeSi and Cr₃Si lay about 0.1 to 0.2 eV per atom above measured ones, but those of Pt's alloys with Cr or Fe (CrPt₃, FePt, FePt₃ and Fe₃Pt) lay about as far below.", "r²SCAN can give a metal moments that are too large, or that the real one lacks, and can choose the wrong order."], "caution": "Some of these results are doubtful; see the notes after them.", "values": {"formation_energy_eV_per_atom": -0.35, "energy_above_hull_meV_per_atom": 19, "cohesive_energy_eV_per_atom": 5.34, "band_gap_eV": 0.0, "states_at_fermi_level_per_eV_per_atom": 0.52, "unenhanced_sommerfeld_coefficient_mJ_per_K2_per_mol_of_atoms": 1.22, "density_g_per_cm3": 8.36, "volume_Å3_per_atom": 14.65, "magnetic_order": "antiferromagnetic", "kind_of_order_is_decided_in_this_method": true, "net_moment_μB_per_formula_unit": 0.0, "dimensions_of_bonding": 3, "is_polar": false, "nearest_neighbours_Å": {"Fe–Ge": 2.43, "Nb–Ge": 2.66}, "neighbours": {"Nb": "5 Ge (4 at 2.66 and 1 at 2.68 Å), 6 Fe (2 at 2.83 and 4 at 2.94 Å) and 4 Nb at 3.43 Å", "Fe": "4 Ge (2 at 2.43 and 2 at 2.49 Å), 6 Nb (2 at 2.83 and 4 at 2.94 Å) and 2 Fe at 2.87 Å", "Ge1": "6 Fe at 2.43 Å and 3 Nb at 2.68 Å", "Ge2": "3 Fe at 2.49 Å and 6 Nb at 2.66 Å"}, "shortest_distances_of_other_pairs_Å": {"Ge–Ge": 3.55}, "lowest_mixture_of_other_formulas": [{"formula": "Nb5Ge3", "space_group": "I4/mcm", "share_of_atoms": 0.508, "formation_energy_eV_per_atom": -0.555, "structure_is_from": "Alexandria"}, {"formula": "Fe3Ge", "space_group": "Pm-3m", "share_of_atoms": 0.444, "formation_energy_eV_per_atom": -0.075, "structure_is_from": "the Materials Project"}, {"formula": "NbGe2", "space_group": "P6_222", "share_of_atoms": 0.048, "formation_energy_eV_per_atom": -0.329, "structure_is_from": "the Materials Project"}], "energy_above_that_mixture_meV_per_atom": -18}, "structure": {"cell": {"a": 6.546, "c": 3.553}, "sites": [["Nb", "3f", 0.4092, 0, 0], ["Fe", "3g", 0.7466, 0, 0.5], ["Ge", "1a", 0, 0, 0], ["Ge", "2d", "1/3", "2/3", 0.5]], "relaxed_in": "r²SCAN", "before_relaxation": {"source": "a calculated one from the Alexandria database", "space_group": "P-62m", "cell": {"a": 6.567, "c": 3.522}, "sites": [["Nb", "3f", 0.4095, 0, 0], ["Fe", "3g", 0.7471, 0, 0.5], ["Ge", "1a", 0, 0, 0], ["Ge", "2d", "1/3", "2/3", 0.5]]}}, "notes_on_the_results": {"notes": ["The crystal lies 19 meV per atom above another structure of this formula, one from our own calculations in space group P4/nmm. That structure has a formation energy of −0.368 eV per atom and 14.9 Å³ per atom, and is listed with 6 atoms in its primitive cell. On its own mesh of k-points, that structure's gap is zero in r²SCAN.", "The relaxed crystal is itself among the listed phases, one built by analogy with a form of NbMnGe.", "A non-collinear magnetic order, of which none was calculated, is likely to be lower.", "In its magnetic order, a distortion strains the crystal by up to 0.3% and shifts atoms by up to 0.03 Å, which is averaged out in the structure that is given."]}, "run_times": {"relaxation_and_ground_state": ["The learned potential PET-OMat, first guess at the structure, which DFT may not use (9 atoms): 8 s on 4 vCPUs (AMD EPYC).", "r²SCAN single point, 15 runs: from 11 s (9 atoms, 270 k-points, light settings) to 63 s (9 atoms, 896 k-points, spin-polarised) on 4 vCPUs, summing to 7.4 min.", "r²SCAN single point, 13 runs (18 atoms, spin-polarised): from 15 s (135 k-points, light settings) to 43 s (360 k-points) on 16 vCPUs, summing to 5.3 min.", "r²SCAN relaxation, 5 runs (spin-polarised): from 15 s (9 atoms, 396 k-points, 6 steps) to 1.7 min (18 atoms, 6×6×6 k-mesh, 6 steps) on 16 vCPUs, summing to 3.1 min.", "r²SCAN single point, 2 runs (9 atoms, spin-polarised, light settings): 38 s (250 k-points) and 99 s (360 k-points) on 4 vCPUs.", "r²SCAN single point with band energies (18 atoms, 360 k-points, bands at 167 k-points, spin-polarised): 59 s on 16 vCPUs (AMD EPYC).", "Together these used 3.2 vCPU-hours."]}}